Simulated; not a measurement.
{"material": "CoSi₂ on InAlP₂(001)", "family": "semiconductors under one contact", "design": {"semiconductor": "InAlP2", "face": "(001)", "contact": "CoSi2"}, "name": "CoSi₂ on InAlP₂(001)", "semiconductor": "InAlP2", "semiconductor_face": "(001)", "contact": "CoSi2", "contact_structure": "fluorite type", "contact_space_group": "Fm-3m", "spin": "none, so any magnetic order is left out", "terminating_element": null, "segregated_element": null, "method": "Periodic cells of alternating semiconductor and contact, each with two interfaces and its own orientation of the contact, which takes the strain. The learned potential PET-MAD chose each cell's endings and arrangement. Our DFT code then relaxed all but the semiconductor's middle in r²SCAN (PAW, 480 eV). A barrier joins r²SCAN's Fermi level to the bulk's HSE06 band edges through the electrostatic potential in that middle, with spin–orbit coupling in the valence edge. It and the interface energy are means of the cell's two interfaces. The interface energy is against the bulk semiconductor and the strained contact, whose strain energy is the learned potential's, at the chemical potentials given, which are in the middle of any range that is left free, and against the pure element for any added atoms. That with no reservoir has each cell at the potentials that favour it least, of those that the two crystals allow with the difference between the two mixed elements held as given. A relaxation has settled once its forces are under 0.12 eV/Å and the next step promises under 0.03 eV, or once they are under 0.35 eV/Å and two steps have gained under 0.03 eV.", "check_against_measurements": {"summary": "The calculated electron barriers were compared with 84 published values, for cleanly laid metals and a few silicides on 16 semiconductors, and their difference between two semiconductors under one contact was 0.42 eV off (root mean square), or 0.38 eV without two partly finished cases. Diamond, SiC, GaN and ZnO were then set aside, as their barriers had been 0.6 to 1.2 eV off in separate checks of changing the contact, and on the other eleven it was 0.30 eV off, against 0.58 eV for predicting none, with barriers that were 0.16 eV too low on average, and nearly 0.4 eV on ZnS, ZnTe and CdTe. The difference between two contacts on one III–V crystal was worse than predicting none, and so was that between two nitrides or other such compounds on Si or Ge. On Ge, counting a later comparison, six of the seven contacts that were calculated under 0.35 eV measure 0.49 to 0.60. The ordered alloys, InAs, GaSb, AlSb, AlP, BP, BAs, BeTe, CdSe, the polar faces of CdS, compound contacts on any of these but Si and Ge, hole barriers, interface energies and the effect of changing the face are unchecked.", "properties": {"electron barrier": {"bar": "missed, with an error in a change of 0.42 eV, against a bar of 0.40 and 1.50 for predicting no change, once two partly finished cases are counted", "least_change_taken_as_resolved": "0.45 eV"}}, "failed": {"a barrier's change between two contacts on one III–V crystal": "an error in a change of 0.22 eV, against a bar of 0.40 and 0.17 for predicting no change", "a barrier's change between two nitrides or other such compounds on Si or Ge": "an error in a change of 0.36 eV, against a bar of 0.40 and 0.26 for predicting no change"}}, "notes": ["every interface is clean and at 0 K; the search lets the outer 3 to 4 Å of each crystal mix, which for a reactive metal can take up most or all of the contact, as that may be only 11 Å thick", "the search is short and can miss the lowest arrangement, and the barriers have no image lowering or band bending", "the k-mesh is shifted to leave out the zone's centre, so states at a band's very edge aren't sampled; a negative barrier means that the Fermi level lies in the band, and its size is rough", "VASP supplied the band edges' small steps from the k-mesh to the true extrema, and the spin–orbit shift", "the two mixed elements' chemical potentials differ as the energies of formation of InP and AlP do, or as nearly as the contact allows", "InAlP₂ is an ordered crystal, which stands for the alloy with equal parts"], "caution": "Some of these results are doubtful; see the notes after them.", "electron_barrier_eV": 1.19, "hole_barrier_eV": 1.05, "hse06_band_gap_eV": 2.23, "interface_energy_J_per_m2": 1.36, "interface_energy_with_no_reservoir_J_per_m2": 1.73, "values_are": "means over the cells", "cells_without_a_result": 0, "barrier_standard_error_eV": 0.09, "barrier_standard_error_is": "from the difference between a cell's two interfaces", "chemical_potentials_against_the_elements_eV": {"In": -0.36, "Al": -1.1, "P": -0.36, "Co": -0.62, "Si": -0.31}, "cells": [{"contact_face": "(110)", "contact_strains_percent": [6.8, 0.6], "area_angstrom2": 64.4, "formula": "Al16Co24In17P35Si45", "electron_barrier_eV": 1.2, "hole_barrier_eV": 1.04, "interface_energy_J_per_m2": 1.28, "rough_electron_barriers_at_the_semiconductors_upper_and_lower_faces_from_the_field_in_its_middle_eV": [0.85, 1.54], "k_mesh": [6, 2, 1], "largest_force_eV_per_angstrom": 0.073, "relaxation_settled": true, "thickest_mixed_layer_angstrom": 0.0, "contact_atoms": 69, "contact_atoms_over_3.6_angstrom_from_the_semiconductors": 41, "structure_from_the_learned_potential": {"lattice_angstrom": [[4.012, 4.012, 0.0], [-8.024, 8.024, 0.0], [0.007, 1.951, 37.927]], "species": ["Si", "Si", "Si", "Si", "Si", "Si", "Co", "Co", "Co", "Co", "P", "Co", "Co", "Si", "P", "Si", "Si", "P", "In", "In", "In", "In", "P", "P", "P", "P", "Al", "Al", "Al", "Al", "P", "P", "P", "P", "In", "In", "In", "In", "P", "P", "P", "P", "Al", "Al", "Al", "Al", "P", "P", "P", "P", "In", "In", "In", "In", "P", "P", "P", "P", "Al", "Al", "Al", "Al", "P", "P", "P", "P", "In", "In", "In", "In", "P", "P", "P", "P", "Al", "Al", "Al", "P", "In", "P", "Al", "P", "P", "Co", "Co", "Co", "Si", "Si", "Si", "Si", "Si", "Si", "Co", "Co", "Si", "Si", "Co", "Si", "Si", "Si", "Si", "Co", "Co", "Co", "Si", "Si", "Si", "Si", "Si", "Si", "Co", "Co", "Co", "Si", "Si", "Si", "Si", "Si", "Si", "Co", "Co", "Co", "Si", "Si", "Si", "Si", "Si", "Si", "Co", "Co", "Co", "Si", "Si", "Si", "Si", "Si", "Si"], "cartesian_positions_angstrom": [[-1.592, 1.739, -13.937], [-4.263, 4.444, -13.912], [-2.347, 6.3, -13.901], [-6.921, 7.072, -13.908], [-5.049, 9.015, -13.906], [0.284, 3.615, -13.885], [-2.006, 4.0, -13.823], [0.673, 1.319, -13.826], [-4.613, 6.744, -13.817], [1.398, 4.734, -12.204], [3.566, 4.216, -12.194], [-3.979, 10.052, -12.2], [-1.314, 7.366, -12.191], [-1.723, 9.603, -12.182], [-3.487, 7.862, -12.178], [1.787, 2.494, -12.182], [-0.855, 5.107, -12.16], [0.903, 6.951, -12.138], [-1.995, 6.062, -9.902], [1.975, 5.808, -9.88], [-5.995, 9.443, -9.794], [-6.044, 6.601, -9.772], [-0.026, 2.029, -8.325], [-3.982, 6.016, -8.315], [-4.02, 10.039, -8.264], [-0.01, 6.034, -8.266], [3.971, 4.026, -6.994], [-3.962, 8.034, -6.993], [-0.021, 4.021, -7.002], [-3.987, 4.026, -6.997], [-1.972, 8.026, -5.684], [-6.014, 8.023, -5.718], [1.978, 4.009, -5.687], [-2.002, 4.012, -5.684], [-2.006, 6.018, -4.14], [-2.006, 10.03, -4.14], [2.006, 2.006, -4.14], [2.006, 6.018, -4.14], [0.0, 6.018, -2.588], [-4.012, 6.018, -2.588], [-4.012, 10.03, -2.588], [0.0, 2.006, -2.588], [0.0, 8.024, -1.294], [-4.012, 8.024, -1.294], [0.0, 0.0, -1.294], [0.0, 4.012, -1.294], [-2.006, 8.024, 0.0], [-6.018, 8.024, 0.0], [2.006, 4.012, 0.0], [-2.006, 4.012, 0.0], [-2.006, 6.018, 1.552], [-2.006, 10.03, 1.552], [2.006, 2.006, 1.552], [2.006, 6.018, 1.552], [0.0, 6.018, 3.104], [-4.012, 6.018, 3.104], [-4.012, 10.03, 3.104], [0.0, 2.006, 3.104], [0.0, 8.024, 4.398], [-4.012, 8.024, 4.398], [0.0, 0.0, 4.398], [0.0, 4.012, 4.398], [-2.034, 8.074, 5.646], [-6.038, 8.058, 5.78], [2.034, 3.939, 5.752], [-1.985, 3.968, 5.635], [-2.006, 6.02, 7.072], [-1.928, 1.987, 7.206], [-2.144, 10.017, 7.278], [-5.979, 10.021, 7.452], [-4.022, 5.82, 8.555], [0.004, 6.177, 8.576], [-0.036, 2.227, 8.887], [-3.975, 9.857, 9.089], [-3.913, 7.642, 9.92], [-0.212, 4.343, 9.927], [-0.011, 8.014, 10.03], [-1.933, 7.608, 11.276], [-0.29, 1.459, 11.313], [-2.142, 4.457, 11.314], [-3.399, 10.009, 11.497], [1.38, 4.54, 11.61], [-5.477, 7.389, 11.657], [-1.996, 6.026, 12.989], [-4.658, 8.757, 13.282], [0.719, 3.221, 13.296], [0.28, 5.565, 13.28], [-4.251, 6.417, 13.302], [-1.53, 3.68, 13.304], [-5.049, 10.948, 13.371], [-2.435, 8.272, 13.374], [-6.87, 9.066, 13.477], [1.342, 6.656, 14.952], [-5.293, 5.311, 14.975], [-2.959, 4.963, 14.985], [-0.98, 7.001, 14.998], [-3.981, 11.996, 15.086], [1.712, 4.345, 15.091], [-5.651, 7.61, 15.12], [-0.342, 2.258, 15.117], [-3.626, 9.713, 15.134], [-1.973, 5.977, 16.811], [-4.638, 8.636, 16.912], [0.683, 3.324, 16.898], [-5.042, 10.948, 16.905], [0.337, 5.64, 16.848], [-2.317, 8.29, 16.854], [-1.635, 3.667, 16.845], [-4.274, 6.32, 16.864], [-6.936, 9.042, 16.906], [-1.295, 9.306, 18.672], [-3.984, 11.997, 18.679], [1.356, 6.659, 18.666], [-0.374, 2.252, 18.666], [-3.006, 4.944, 18.646], [-5.706, 7.578, 18.675], [-0.94, 7.009, 18.647], [-3.573, 9.712, 18.673], [1.752, 4.377, 18.67], [-4.644, 8.649, 20.446], [0.692, 3.306, 20.443], [-1.977, 5.974, 20.456], [0.312, 5.6, 20.45], [-2.35, 8.266, 20.455], [-5.04, 10.938, 20.452], [-4.261, 6.354, 20.454], [-6.931, 9.045, 20.45], [-1.603, 3.682, 20.455], [-3.975, 11.997, 22.244], [1.354, 6.632, 22.26], [-1.302, 9.321, 22.26], [-3.016, 4.935, 22.239], [-5.668, 7.631, 22.244], [-0.337, 2.263, 22.234], [-3.604, 9.692, 22.238], [1.725, 4.329, 22.244], [-0.949, 7.0, 22.253]]}, "structure_relaxed_in_r2scan": {"lattice_angstrom": [[4.012, 4.012, 0.0], [-8.024, 8.024, 0.0], [0.014, 1.961, 37.991]], "species": ["Si", "Si", "Si", "Si", "Si", "Si", "Co", "Co", "Co", "Co", "P", "Co", "Co", "Si", "P", "Si", "Si", "P", "In", "In", "In", "In", "P", "P", "P", "P", "Al", "Al", "Al", "Al", "P", "P", "P", "P", "In", "In", "In", "In", "P", "P", "P", "P", "Al", "Al", "Al", "Al", "P", "P", "P", "P", "In", "In", "In", "In", "P", "P", "P", "P", "Al", "Al", "Al", "Al", "P", "P", "P", "P", "In", "In", "In", "In", "P", "P", "P", "P", "Al", "Al", "Al", "P", "In", "P", "Al", "P", "P", "Co", "Co", "Co", "Si", "Si", "Si", "Si", "Si", "Si", "Co", "Co", "Si", "Si", "Co", "Si", "Si", "Si", "Si", "Co", "Co", "Co", "Si", "Si", "Si", "Si", "Si", "Si", "Co", "Co", "Co", "Si", "Si", "Si", "Si", "Si", "Si", "Co", "Co", "Co", "Si", "Si", "Si", "Si", "Si", "Si", "Co", "Co", "Co", "Si", "Si", "Si", "Si", "Si", "Si"], "cartesian_positions_angstrom": [[-1.614, 1.724, -13.922], [-4.3, 4.412, -13.895], [-2.342, 6.313, -13.884], [-6.964, 7.038, -13.868], [-5.029, 9.036, -13.864], [0.291, 3.631, -13.875], [-2.02, 3.998, -13.835], [0.666, 1.317, -13.806], [-4.63, 6.733, -13.793], [1.382, 4.741, -12.195], [3.579, 4.247, -12.108], [-3.994, 10.052, -12.135], [-1.321, 7.351, -12.171], [-1.739, 9.582, -12.143], [-3.53, 7.827, -12.088], [1.773, 2.502, -12.141], [-0.883, 5.05, -12.106], [0.9, 6.991, -12.096], [-1.976, 6.115, -9.88], [1.977, 5.785, -9.871], [-5.967, 9.436, -9.766], [-6.047, 6.605, -9.752], [-0.017, 2.015, -8.34], [-3.978, 6.012, -8.329], [-4.006, 10.032, -8.245], [0.005, 6.024, -8.258], [3.975, 4.026, -6.992], [-3.961, 8.017, -6.992], [-0.021, 4.005, -7.001], [-3.979, 4.024, -6.994], [-1.97, 8.025, -5.683], [-6.012, 8.024, -5.71], [1.98, 4.01, -5.685], [-1.999, 4.013, -5.679], [-2.006, 6.018, -4.14], [-2.006, 10.03, -4.14], [2.006, 2.006, -4.14], [2.006, 6.018, -4.14], [0.0, 6.018, -2.588], [-4.012, 6.018, -2.588], [-4.012, 10.03, -2.588], [0.0, 2.006, -2.588], [0.0, 8.024, -1.294], [-4.012, 8.024, -1.294], [0.0, 0.0, -1.294], [0.0, 4.012, -1.294], [-2.006, 8.024, 0.0], [-6.018, 8.024, 0.0], [2.006, 4.012, 0.0], [-2.006, 4.012, 0.0], [-2.006, 6.018, 1.552], [-2.006, 10.03, 1.552], [2.006, 2.006, 1.552], [2.006, 6.018, 1.552], [0.0, 6.018, 3.104], [-4.012, 6.018, 3.104], [-4.012, 10.03, 3.104], [0.0, 2.006, 3.104], [0.0, 8.024, 4.398], [-4.012, 8.024, 4.398], [0.0, 0.0, 4.398], [0.0, 4.012, 4.398], [-2.033, 8.082, 5.645], [-6.038, 8.064, 5.776], [2.033, 3.943, 5.746], [-1.985, 3.969, 5.633], [-2.004, 6.024, 7.055], [-1.925, 1.988, 7.201], [-2.142, 10.024, 7.277], [-5.975, 10.028, 7.452], [-4.012, 5.83, 8.54], [0.0, 6.197, 8.553], [-0.037, 2.239, 8.881], [-3.973, 9.857, 9.083], [-3.922, 7.644, 9.91], [-0.187, 4.36, 9.895], [-0.008, 8.025, 10.009], [-1.931, 7.624, 11.25], [-0.314, 1.567, 11.322], [-2.127, 4.423, 11.282], [-3.432, 10.028, 11.486], [1.42, 4.511, 11.588], [-5.519, 7.419, 11.626], [-1.998, 6.016, 12.966], [-4.648, 8.756, 13.278], [0.704, 3.205, 13.283], [0.285, 5.549, 13.243], [-4.268, 6.423, 13.265], [-1.541, 3.685, 13.296], [-5.064, 10.948, 13.347], [-2.427, 8.271, 13.344], [-6.867, 9.044, 13.435], [1.336, 6.64, 14.937], [-5.298, 5.32, 14.957], [-2.961, 4.965, 14.956], [-0.99, 6.995, 14.971], [-3.985, 11.99, 15.062], [1.686, 4.315, 15.075], [-5.638, 7.632, 15.105], [-0.328, 2.259, 15.107], [-3.647, 9.698, 15.122], [-1.978, 5.974, 16.787], [-4.639, 8.634, 16.912], [0.676, 3.32, 16.899], [-5.014, 10.97, 16.908], [0.353, 5.644, 16.829], [-2.299, 8.305, 16.838], [-1.664, 3.646, 16.828], [-4.304, 6.309, 16.847], [-6.977, 9.008, 16.908], [-1.306, 9.316, 18.683], [-3.988, 11.995, 18.731], [1.356, 6.645, 18.673], [-0.342, 2.269, 18.696], [-2.993, 4.959, 18.649], [-5.685, 7.614, 18.704], [-0.968, 6.988, 18.648], [-3.617, 9.686, 18.702], [1.722, 4.338, 18.699], [-4.643, 8.651, 20.505], [0.683, 3.303, 20.499], [-1.982, 5.972, 20.469], [0.33, 5.619, 20.497], [-2.332, 8.29, 20.499], [-5.03, 10.955, 20.518], [-4.29, 6.334, 20.499], [-6.951, 9.026, 20.514], [-1.634, 3.653, 20.496], [-3.981, 11.997, 22.325], [1.346, 6.635, 22.323], [-1.304, 9.322, 22.318], [-3.006, 4.947, 22.302], [-5.659, 7.646, 22.333], [-0.337, 2.276, 22.325], [-3.617, 9.678, 22.332], [1.706, 4.312, 22.328], [-0.974, 6.99, 22.31]]}}, {"contact_face": "(110)", "contact_strains_percent": [1.3, -4.5], "area_angstrom2": 96.6, "formula": "Al24Co36In30P52Si69", "electron_barrier_eV": 1.14, "hole_barrier_eV": 1.09, "interface_energy_J_per_m2": 1.53, "k_mesh": [4, 4, 1], "largest_force_eV_per_angstrom": 0.082, "relaxation_settled": true, "thickest_mixed_layer_angstrom": 0.3, "contact_atoms": 105, "contact_atoms_over_3.6_angstrom_from_the_semiconductors": 69, "structure_from_the_learned_potential": {"lattice_angstrom": [[4.012, 8.024, 0.0], [-8.024, 8.024, 0.0], [-3.128, -0.158, 39.185]], "species": ["Si", "Si", "Si", "Si", "Si", "Si", "Co", "Si", "Si", "Co", "Co", "Si", "Co", "Si", "Co", "Si", "Si", "Co", "Si", "Si", "Co", "P", "Si", "Si", "Si", "Co", "Si", "Co", "Si", "Co", "Co", "P", "P", "P", "In", "In", "In", "In", "In", "In", "P", "P", "P", "P", "P", "P", "Al", "Al", "Al", "Al", "Al", "Al", "P", "P", "P", "P", "P", "P", "In", "In", "In", "In", "In", "In", "P", "P", "P", "P", "P", "P", "Al", "Al", "Al", "Al", "Al", "Al", "P", "P", "P", "P", "P", "P", "In", "In", "In", "In", "In", "In", "P", "P", "P", "P", "P", "P", "Al", "Al", "Al", "Al", "Al", "Al", "P", "P", "P", "P", "P", "P", "In", "In", "In", "In", "In", "In", "P", "P", "P", "P", "P", "P", "Al", "Al", "Al", "Al", "Al", "Al", "P", "P", "P", "P", "P", "P", "In", "In", "In", "In", "In", "In", "Co", "Co", "Co", "Si", "Si", "Co", "Co", "Si", "Si", "Si", "Si", "Si", "Si", "Si", "Si", "Si", "Si", "Si", "Si", "Si", "Si", "Si", "Si", "Si", "Si", "Co", "Co", "Co", "Co", "Co", "Co", "Co", "Co", "Co", "Co", "Si", "Si", "Si", "Si", "Si", "Si", "Si", "Si", "Si", "Si", "Co", "Co", "Co", "Co", "Co", "Si", "Si", "Si", "Si", "Si", "Si", "Si", "Si", "Si", "Si", "Co", "Co", "Co", "Co", "Co", "Si", "Si", "Si", "Si", "Si", "Si", "Si", "Si", "Si", "Si"], "cartesian_positions_angstrom": [[0.465, 7.446, -14.518], [-0.285, 0.956, -14.467], [-3.072, 14.612, -14.454], [1.77, 4.86, -14.438], [-1.424, 3.276, -14.448], [-2.702, 5.814, -14.409], [-6.058, 8.622, -14.379], [-3.84, 8.132, -14.386], [-1.896, 12.304, -14.399], [2.687, 6.934, -14.417], [-3.678, 3.736, -14.399], [-0.687, 9.725, -14.417], [-0.467, 5.341, -14.386], [-5.119, 10.673, -14.355], [-2.906, 10.243, -14.294], [0.976, 10.522, -12.635], [-1.147, 6.628, -12.593], [1.112, 6.134, -12.58], [-2.249, 8.92, -12.552], [-4.61, 13.828, -12.577], [-0.008, 8.532, -12.57], [-5.429, 7.575, -12.5], [-4.19, 4.826, -12.523], [2.175, 8.136, -12.536], [-3.457, 11.506, -12.493], [-0.732, 2.076, -12.526], [0.011, 4.164, -12.488], [-2.433, 13.649, -12.494], [-6.569, 9.715, -12.457], [-3.343, 6.917, -12.456], [-5.719, 11.837, -12.171], [-1.786, 3.605, -11.075], [-1.715, 12.059, -11.024], [-0.285, 0.449, -10.963], [-2.345, 6.07, -10.081], [1.746, 5.642, -10.076], [-1.766, 9.678, -9.991], [-5.812, 10.532, -9.886], [-2.339, 14.281, -9.875], [-1.752, 1.772, -9.332], [-0.202, 6.007, -8.434], [-3.84, 10.007, -8.38], [-4.214, 6.076, -8.354], [-4.292, 14.063, -8.329], [0.032, 9.955, -8.205], [0.358, 2.08, -8.061], [-3.994, 12.042, -7.052], [-4.011, 8.039, -7.029], [-4.063, 4.053, -7.032], [-0.02, 7.93, -6.993], [-0.008, 4.109, -6.95], [-3.979, 16.031, -6.948], [-2.025, 12.039, -5.71], [-5.982, 8.0, -5.68], [2.035, 4.04, -5.696], [2.002, 8.02, -5.7], [-2.047, 4.023, -5.716], [-2.019, 8.008, -5.701], [-2.006, 10.03, -4.14], [-6.018, 6.018, -4.14], [-6.018, 10.03, -4.14], [2.006, 6.018, -4.14], [2.006, 10.03, -4.14], [-2.006, 6.018, -4.14], [0.0, 10.03, -2.588], [-4.012, 6.018, -2.588], [-4.012, 10.03, -2.588], [-4.012, 14.041, -2.588], [0.0, 2.006, -2.588], [0.0, 6.018, -2.588], [0.0, 12.035, -1.294], [-4.012, 8.024, -1.294], [-4.012, 12.035, -1.294], [0.0, 0.0, -1.294], [0.0, 4.012, -1.294], [0.0, 8.024, -1.294], [-2.006, 12.035, 0.0], [-6.018, 8.024, 0.0], [2.006, 4.012, 0.0], [2.006, 8.024, 0.0], [-2.006, 4.012, 0.0], [-2.006, 8.024, 0.0], [-2.006, 10.03, 1.552], [-6.018, 6.018, 1.552], [-6.018, 10.03, 1.552], [2.006, 6.018, 1.552], [2.006, 10.03, 1.552], [-2.006, 6.018, 1.552], [0.0, 10.03, 3.104], [-4.012, 6.018, 3.104], [-4.012, 10.03, 3.104], [-4.012, 14.041, 3.104], [0.0, 2.006, 3.104], [0.0, 6.018, 3.104], [0.0, 12.035, 4.398], [-4.012, 8.024, 4.398], [-4.012, 12.035, 4.398], [0.0, 0.0, 4.398], [0.0, 4.012, 4.398], [0.0, 8.024, 4.398], [-2.003, 12.032, 5.697], [-6.018, 8.027, 5.697], [2.007, 3.996, 5.696], [2.003, 8.015, 5.697], [-2.01, 3.996, 5.692], [-2.001, 8.027, 5.692], [-2.011, 6.012, 7.225], [-6.017, 6.02, 7.24], [1.999, 6.004, 7.24], [-1.989, 10.03, 7.253], [1.982, 10.018, 7.252], [-6.021, 10.024, 7.267], [-0.013, 5.975, 8.784], [-4.006, 6.039, 8.788], [-4.014, 14.031, 8.793], [-0.025, 1.998, 8.808], [-3.992, 10.017, 8.809], [-0.002, 10.02, 8.846], [-4.001, 12.025, 10.082], [4.001, 8.014, 10.082], [-0.04, 7.958, 10.092], [-3.972, 4.057, 10.098], [-0.034, 3.993, 10.119], [-3.986, 8.023, 10.121], [-6.012, 12.012, 11.354], [-6.028, 8.013, 11.364], [1.981, 7.982, 11.373], [-1.983, 12.039, 11.379], [-2.005, 7.923, 11.468], [-2.01, 4.079, 11.474], [1.523, 10.018, 12.865], [-1.545, 9.998, 12.874], [2.007, 6.014, 12.96], [-6.019, 10.018, 12.96], [-2.007, 14.007, 12.966], [-2.016, 6.005, 13.304], [-0.004, 10.023, 15.059], [-3.172, 8.435, 15.228], [-0.845, 3.598, 15.234], [-4.168, 6.384, 15.253], [0.152, 5.648, 15.254], [2.389, 5.258, 15.288], [-6.403, 6.778, 15.289], [-3.425, 12.774, 15.322], [3.424, 7.288, 15.331], [-0.949, 7.95, 15.306], [-3.069, 4.075, 15.312], [1.403, 3.21, 15.329], [-5.42, 8.831, 15.336], [2.284, 9.529, 15.343], [-2.294, 10.535, 15.344], [-0.572, 11.16, 17.099], [0.569, 8.889, 17.098], [-1.389, 4.755, 17.138], [-2.63, 7.278, 17.135], [-3.787, 9.568, 17.145], [-0.229, 2.472, 17.15], [-6.991, 7.968, 17.181], [-5.045, 12.098, 17.18], [1.84, 6.37, 17.182], [-1.845, 13.695, 17.186], [-6.022, 10.034, 17.171], [-3.629, 5.216, 17.164], [-0.393, 6.812, 17.163], [2.802, 8.434, 17.23], [-2.804, 11.628, 17.231], [-3.222, 8.415, 19.036], [2.408, 5.217, 19.087], [-0.003, 10.019, 19.009], [-6.416, 6.831, 19.092], [-0.806, 3.617, 19.047], [1.429, 3.167, 19.086], [-0.986, 7.967, 19.064], [-3.386, 12.8, 19.101], [2.228, 9.591, 19.102], [-4.19, 6.356, 19.074], [-3.038, 4.055, 19.064], [-5.45, 8.891, 19.09], [0.179, 5.667, 19.071], [-2.229, 10.465, 19.099], [3.39, 7.269, 19.103], [-2.798, 11.636, 20.986], [2.813, 8.433, 20.993], [-3.613, 5.194, 20.975], [-6.026, 10.046, 21.002], [-0.417, 6.815, 20.968], [1.825, 6.383, 20.978], [-0.57, 11.16, 20.946], [-6.989, 7.984, 20.989], [-1.38, 4.757, 20.968], [-3.798, 9.589, 20.947], [-2.648, 7.262, 20.948], [-5.032, 12.092, 20.984], [0.579, 8.862, 20.94], [-1.828, 13.697, 20.986], [-0.224, 2.465, 20.968], [-6.402, 6.836, 22.91], [-0.792, 3.598, 22.898], [-3.258, 8.422, 22.846], [2.419, 5.235, 22.888], [0.001, 9.999, 22.854], [2.24, 9.582, 22.878], [-4.186, 6.333, 22.867], [1.441, 3.182, 22.904], [-1.005, 7.97, 22.848], [-3.373, 12.79, 22.874], [-2.229, 10.455, 22.858], [3.407, 7.288, 22.88], [-3.03, 4.033, 22.856], [-5.466, 8.916, 22.907], [0.181, 5.66, 22.849]]}, "structure_relaxed_in_r2scan": {"lattice_angstrom": [[4.012, 8.024, 0.0], [-8.024, 8.024, 0.0], [-3.142, -0.161, 39.171]], "species": ["Si", "Si", "Si", "Si", "Si", "Si", "Co", "Si", "Si", "Co", "Co", "Si", "Co", "Si", "Co", "Si", "Si", "Co", "Si", "Si", "Co", "P", "Si", "Si", "Si", "Co", "Si", "Co", "Si", "Co", "Co", "P", "P", "P", "In", "In", "In", "In", "In", "In", "P", "P", "P", "P", "P", "P", "Al", "Al", "Al", "Al", "Al", "Al", "P", "P", "P", "P", "P", "P", "In", "In", "In", "In", "In", "In", "P", "P", "P", "P", "P", "P", "Al", "Al", "Al", "Al", "Al", "Al", "P", "P", "P", "P", "P", "P", "In", "In", "In", "In", "In", "In", "P", "P", "P", "P", "P", "P", "Al", "Al", "Al", "Al", "Al", "Al", "P", "P", "P", "P", "P", "P", "In", "In", "In", "In", "In", "In", "P", "P", "P", "P", "P", "P", "Al", "Al", "Al", "Al", "Al", "Al", "P", "P", "P", "P", "P", "P", "In", "In", "In", "In", "In", "In", "Co", "Co", "Co", "Si", "Si", "Co", "Co", "Si", "Si", "Si", "Si", "Si", "Si", "Si", "Si", "Si", "Si", "Si", "Si", "Si", "Si", "Si", "Si", "Si", "Si", "Co", "Co", "Co", "Co", "Co", "Co", "Co", "Co", "Co", "Co", "Si", "Si", "Si", "Si", "Si", "Si", "Si", "Si", "Si", "Si", "Co", "Co", "Co", "Co", "Co", "Si", "Si", "Si", "Si", "Si", "Si", "Si", "Si", "Si", "Si", "Co", "Co", "Co", "Co", "Co", "Si", "Si", "Si", "Si", "Si", "Si", "Si", "Si", "Si", "Si"], "cartesian_positions_angstrom": [[0.498, 7.425, -14.51], [-0.29, 0.967, -14.456], [-3.055, 14.616, -14.431], [1.769, 4.87, -14.405], [-1.432, 3.291, -14.445], [-2.694, 5.807, -14.401], [-6.057, 8.618, -14.365], [-3.841, 8.143, -14.374], [-1.902, 12.311, -14.387], [2.716, 6.921, -14.409], [-3.685, 3.752, -14.412], [-0.669, 9.735, -14.412], [-0.466, 5.355, -14.37], [-5.122, 10.679, -14.321], [-2.89, 10.238, -14.277], [0.95, 10.554, -12.629], [-1.128, 6.61, -12.564], [1.115, 6.141, -12.527], [-2.213, 8.926, -12.538], [-4.601, 13.828, -12.556], [0.012, 8.528, -12.578], [-5.422, 7.577, -12.479], [-4.213, 4.838, -12.544], [2.193, 8.128, -12.536], [-3.439, 11.506, -12.482], [-0.771, 2.1, -12.548], [0.04, 4.148, -12.494], [-2.41, 13.66, -12.459], [-6.604, 9.722, -12.455], [-3.338, 6.93, -12.456], [-5.704, 11.82, -12.196], [-1.807, 3.645, -11.08], [-1.691, 12.012, -11.023], [-0.247, 0.426, -10.988], [-2.33, 6.083, -10.075], [1.742, 5.687, -10.065], [-1.836, 9.642, -9.965], [-5.81, 10.582, -9.883], [-2.326, 14.227, -9.867], [-1.724, 1.787, -9.375], [-0.21, 6.006, -8.42], [-3.865, 10.0, -8.357], [-4.215, 6.068, -8.361], [-4.287, 14.062, -8.324], [0.046, 9.935, -8.257], [0.352, 2.079, -8.06], [-4.002, 12.039, -7.039], [-4.028, 8.027, -7.015], [-4.064, 4.028, -7.052], [-0.015, 7.936, -6.995], [-0.021, 4.102, -6.948], [-3.988, 16.035, -6.952], [-2.021, 12.037, -5.712], [-5.999, 8.001, -5.673], [2.024, 4.038, -5.69], [1.999, 8.022, -5.695], [-2.058, 4.021, -5.714], [-2.021, 8.011, -5.702], [-2.006, 10.03, -4.14], [-6.018, 6.018, -4.14], [-6.018, 10.03, -4.14], [2.006, 6.018, -4.14], [2.006, 10.03, -4.14], [-2.006, 6.018, -4.14], [0.0, 10.03, -2.588], [-4.012, 6.018, -2.588], [-4.012, 10.03, -2.588], [-4.012, 14.041, -2.588], [0.0, 2.006, -2.588], [0.0, 6.018, -2.588], [0.0, 12.035, -1.294], [-4.012, 8.024, -1.294], [-4.012, 12.035, -1.294], [0.0, 0.0, -1.294], [0.0, 4.012, -1.294], [0.0, 8.024, -1.294], [-2.006, 12.035, 0.0], [-6.018, 8.024, 0.0], [2.006, 4.012, 0.0], [2.006, 8.024, 0.0], [-2.006, 4.012, 0.0], [-2.006, 8.024, 0.0], [-2.006, 10.03, 1.552], [-6.018, 6.018, 1.552], [-6.018, 10.03, 1.552], [2.006, 6.018, 1.552], [2.006, 10.03, 1.552], [-2.006, 6.018, 1.552], [0.0, 10.03, 3.104], [-4.012, 6.018, 3.104], [-4.012, 10.03, 3.104], [-4.012, 14.041, 3.104], [0.0, 2.006, 3.104], [0.0, 6.018, 3.104], [0.0, 12.035, 4.398], [-4.012, 8.024, 4.398], [-4.012, 12.035, 4.398], [0.0, 0.0, 4.398], [0.0, 4.012, 4.398], [0.0, 8.024, 4.398], [-2.003, 12.036, 5.697], [-6.018, 8.029, 5.697], [2.006, 4.0, 5.697], [2.003, 8.017, 5.697], [-2.01, 3.998, 5.693], [-2.002, 8.031, 5.693], [-2.008, 6.014, 7.225], [-6.015, 6.022, 7.245], [2.0, 6.006, 7.245], [-1.984, 10.034, 7.256], [1.981, 10.017, 7.256], [-6.019, 10.026, 7.266], [-0.014, 5.976, 8.784], [-4.002, 6.045, 8.785], [-4.013, 14.035, 8.793], [-0.022, 1.997, 8.801], [-3.992, 10.025, 8.802], [-0.002, 10.024, 8.849], [-4.0, 12.028, 10.083], [3.997, 8.017, 10.083], [-0.042, 7.959, 10.096], [-3.973, 4.062, 10.098], [-0.032, 3.989, 10.114], [-3.985, 8.032, 10.114], [-6.015, 12.016, 11.361], [-6.024, 8.026, 11.364], [1.979, 7.986, 11.375], [-1.983, 12.056, 11.378], [-2.013, 7.931, 11.47], [-2.003, 4.084, 11.473], [1.51, 10.019, 12.846], [-1.527, 10.018, 12.846], [2.003, 6.008, 12.957], [-6.024, 10.022, 12.952], [-2.007, 14.034, 12.961], [-2.012, 6.009, 13.303], [-0.005, 10.025, 15.055], [-3.158, 8.432, 15.216], [-0.856, 3.599, 15.227], [-4.143, 6.37, 15.246], [0.129, 5.659, 15.248], [2.374, 5.261, 15.296], [-6.389, 6.776, 15.297], [-3.457, 12.81, 15.337], [3.453, 7.254, 15.332], [-0.938, 7.95, 15.313], [-3.079, 4.073, 15.315], [1.404, 3.206, 15.334], [-5.42, 8.83, 15.333], [2.275, 9.551, 15.351], [-2.28, 10.505, 15.348], [-0.579, 11.168, 17.109], [0.578, 8.879, 17.104], [-1.387, 4.759, 17.155], [-2.633, 7.268, 17.144], [-3.787, 9.573, 17.144], [-0.226, 2.46, 17.154], [-6.984, 7.971, 17.188], [-5.054, 12.094, 17.187], [1.828, 6.38, 17.197], [-1.834, 13.683, 17.201], [-6.017, 10.032, 17.165], [-3.625, 5.217, 17.166], [-0.396, 6.81, 17.166], [2.815, 8.423, 17.19], [-2.816, 11.633, 17.184], [-3.206, 8.435, 19.04], [2.402, 5.217, 19.093], [0.005, 10.021, 19.011], [-6.413, 6.83, 19.104], [-0.816, 3.592, 19.058], [1.425, 3.172, 19.08], [-0.978, 7.97, 19.061], [-3.388, 12.806, 19.078], [2.231, 9.568, 19.086], [-4.188, 6.384, 19.069], [-3.044, 4.062, 19.061], [-5.444, 8.878, 19.084], [0.172, 5.638, 19.068], [-2.227, 10.48, 19.078], [3.391, 7.259, 19.089], [-2.796, 11.643, 20.97], [2.799, 8.421, 20.994], [-3.605, 5.213, 20.97], [-6.021, 10.05, 21.004], [-0.413, 6.806, 20.961], [1.82, 6.387, 20.972], [-0.572, 11.188, 20.936], [-6.996, 8.006, 20.989], [-1.379, 4.751, 20.974], [-3.795, 9.606, 20.948], [-2.641, 7.265, 20.945], [-5.032, 12.078, 20.985], [0.57, 8.852, 20.933], [-1.826, 13.682, 20.987], [-0.222, 2.439, 20.98], [-6.404, 6.841, 22.902], [-0.803, 3.589, 22.902], [-3.238, 8.433, 22.843], [2.402, 5.23, 22.878], [-0.004, 10.006, 22.834], [2.234, 9.578, 22.877], [-4.186, 6.355, 22.862], [1.431, 3.178, 22.91], [-0.988, 7.97, 22.847], [-3.381, 12.806, 22.863], [-2.236, 10.472, 22.845], [3.4, 7.27, 22.882], [-3.047, 4.04, 22.86], [-5.461, 8.904, 22.91], [0.171, 5.644, 22.845]]}}, {"contact_face": "(100)", "contact_strains_percent": [6.8, 6.8], "area_angstrom2": 64.4, "formula": "Al16Co25In16P36Si40", "electron_barrier_eV": 1.24, "hole_barrier_eV": 0.99, "interface_energy_J_per_m2": 1.04, "k_mesh": [4, 4, 1], "largest_force_eV_per_angstrom": 0.039, "relaxation_settled": true, "thickest_mixed_layer_angstrom": 0.0, "contact_atoms": 65, "contact_atoms_over_3.6_angstrom_from_the_semiconductors": 48, "structure_from_the_learned_potential": {"lattice_angstrom": [[8.024, 0.0, 0.0], [0.0, 8.024, 0.0], [4.017, -0.03, 37.63]], "species": ["Co", "Co", "Co", "Co", "Si", "Si", "Si", "Si", "Si", "Si", "Si", "Si", "Co", "Co", "Co", "Co", "P", "P", "P", "P", "In", "In", "In", "In", "P", "P", "P", "P", "Al", "Al", "Al", "Al", "P", "P", "P", "P", "In", "In", "In", "In", "P", "P", "P", "P", "Al", "Al", "Al", "Al", "P", "P", "P", "P", "In", "In", "In", "In", "P", "P", "P", "P", "Al", "Al", "Al", "Al", "P", "P", "P", "P", "In", "In", "In", "In", "P", "P", "P", "P", "Al", "Al", "Al", "Al", "P", "P", "P", "P", "Co", "Co", "Co", "Co", "Co", "Si", "Si", "Si", "Si", "Si", "Si", "Si", "Si", "Co", "Co", "Co", "Co", "Si", "Si", "Si", "Si", "Si", "Si", "Si", "Si", "Co", "Co", "Co", "Co", "Si", "Si", "Si", "Si", "Si", "Si", "Si", "Si", "Co", "Co", "Co", "Co", "Si", "Si", "Si", "Si", "Si", "Si", "Si", "Si"], "cartesian_positions_angstrom": [[6.014, 2.014, -15.011], [2.003, 6.025, -15.011], [2.003, 2.014, -15.011], [6.014, 6.025, -15.011], [2.011, 4.02, -13.794], [6.022, 4.02, -13.794], [6.022, 0.008, -13.794], [2.011, 0.008, -13.794], [4.01, 6.03, -13.747], [4.01, 2.018, -13.747], [-0.002, 2.018, -13.746], [-0.002, 6.03, -13.747], [8.028, 4.023, -12.543], [4.016, 4.023, -12.543], [8.028, 0.011, -12.543], [4.016, 0.011, -12.543], [2.01, 4.024, -11.44], [6.021, 4.024, -11.44], [6.021, 0.012, -11.44], [2.01, 0.012, -11.44], [2.006, 2.018, -9.867], [6.018, 2.018, -9.867], [2.006, 6.03, -9.867], [6.018, 6.03, -9.867], [4.013, 2.012, -8.282], [4.013, 6.024, -8.282], [0.001, 2.012, -8.282], [0.001, 6.024, -8.282], [0.003, 0.006, -6.996], [4.015, 4.018, -6.996], [4.015, 8.03, -6.996], [0.003, 4.018, -6.996], [6.021, 0.0, -5.693], [6.021, 4.012, -5.693], [2.009, 0.0, -5.693], [2.009, 4.012, -5.693], [6.018, 6.018, -4.14], [6.018, 2.006, -4.14], [2.006, 6.018, -4.14], [2.006, 2.006, -4.14], [0.0, 6.018, -2.588], [0.0, 2.006, -2.588], [4.012, 6.018, -2.588], [4.012, 2.006, -2.588], [0.0, 0.0, -1.294], [8.024, 4.012, -1.294], [4.012, 8.024, -1.294], [4.012, 4.012, -1.294], [6.018, 0.0, 0.0], [6.018, 4.012, 0.0], [2.006, 0.0, 0.0], [2.006, 4.012, 0.0], [6.018, 6.018, 1.552], [6.018, 2.006, 1.552], [2.006, 6.018, 1.552], [2.006, 2.006, 1.552], [0.0, 6.018, 3.104], [0.0, 2.006, 3.104], [4.012, 6.018, 3.104], [4.012, 2.006, 3.104], [0.0, 0.0, 4.398], [8.024, 4.012, 4.398], [4.012, 8.024, 4.398], [4.012, 4.012, 4.398], [6.02, -0.006, 5.689], [6.019, 4.006, 5.69], [2.004, -0.006, 5.688], [2.005, 4.006, 5.691], [2.003, 6.014, 7.255], [6.014, 6.013, 7.254], [2.003, 1.998, 7.255], [6.016, 1.999, 7.254], [4.009, 6.023, 8.797], [4.01, 1.975, 8.796], [-0.002, 1.979, 8.806], [8.02, 6.021, 8.806], [4.007, 3.999, 10.043], [8.019, 4.0, 10.071], [8.022, 8.012, 10.158], [4.01, 8.012, 10.157], [6.027, 3.99, 11.427], [1.985, 3.99, 11.428], [2.002, 8.007, 11.442], [6.018, 8.005, 11.441], [4.003, 3.991, 12.55], [5.973, 5.942, 12.589], [5.973, 2.036, 12.589], [2.034, 5.944, 12.589], [2.032, 2.038, 12.59], [8.016, 1.993, 13.755], [8.016, 5.997, 13.755], [4.006, 6.05, 13.793], [4.005, 1.938, 13.794], [2.0, 8.002, 13.808], [6.019, 8.003, 13.808], [6.104, 3.993, 13.866], [1.912, 3.995, 13.868], [8.02, 8.004, 15.03], [4.009, 8.004, 15.055], [4.007, 3.992, 15.069], [8.018, 3.992, 15.113], [5.982, 3.993, 16.352], [6.029, 8.005, 16.329], [2.035, 3.993, 16.353], [1.992, 8.005, 16.329], [4.012, 5.983, 16.316], [4.013, 2.002, 16.317], [8.024, 6.021, 16.303], [8.024, 1.964, 16.303], [2.006, 1.979, 17.578], [2.006, 6.002, 17.578], [6.015, 1.979, 17.578], [6.014, 6.002, 17.578], [4.013, 1.983, 18.837], [4.013, 6.002, 18.837], [8.025, 1.985, 18.831], [8.024, 6.0, 18.832], [2.009, 3.992, 18.837], [2.011, 8.004, 18.833], [6.023, 3.992, 18.837], [6.02, 8.004, 18.834], [8.025, 8.002, 20.094], [8.025, 3.99, 20.09], [4.013, 8.002, 20.095], [4.013, 3.99, 20.093], [2.008, 8.004, 21.332], [2.009, 3.992, 21.333], [6.022, 8.004, 21.332], [6.022, 3.992, 21.332], [8.029, 1.985, 21.358], [8.029, 5.996, 21.358], [4.017, 1.985, 21.361], [4.017, 5.996, 21.361]]}, "structure_relaxed_in_r2scan": {"lattice_angstrom": [[8.024, 0.0, 0.0], [0.0, 8.024, 0.0], [4.018, -0.024, 37.567]], "species": ["Co", "Co", "Co", "Co", "Si", "Si", "Si", "Si", "Si", "Si", "Si", "Si", "Co", "Co", "Co", "Co", "P", "P", "P", "P", "In", "In", "In", "In", "P", "P", "P", "P", "Al", "Al", "Al", "Al", "P", "P", "P", "P", "In", "In", "In", "In", "P", "P", "P", "P", "Al", "Al", "Al", "Al", "P", "P", "P", "P", "In", "In", "In", "In", "P", "P", "P", "P", "Al", "Al", "Al", "Al", "P", "P", "P", "P", "In", "In", "In", "In", "P", "P", "P", "P", "Al", "Al", "Al", "Al", "P", "P", "P", "P", "Co", "Co", "Co", "Co", "Co", "Si", "Si", "Si", "Si", "Si", "Si", "Si", "Si", "Co", "Co", "Co", "Co", "Si", "Si", "Si", "Si", "Si", "Si", "Si", "Si", "Co", "Co", "Co", "Co", "Si", "Si", "Si", "Si", "Si", "Si", "Si", "Si", "Co", "Co", "Co", "Co", "Si", "Si", "Si", "Si", "Si", "Si", "Si", "Si"], "cartesian_positions_angstrom": [[6.018, 2.012, -14.986], [2.008, 6.022, -14.986], [2.008, 2.013, -14.986], [6.018, 6.023, -14.987], [2.007, 4.017, -13.765], [6.019, 4.017, -13.765], [6.021, 0.005, -13.765], [2.005, 0.005, -13.765], [4.012, 6.023, -13.708], [4.012, 2.013, -13.708], [0.0, 2.011, -13.706], [0.0, 6.024, -13.706], [8.024, 4.018, -12.494], [4.012, 4.018, -12.496], [8.024, 0.006, -12.496], [4.012, 0.006, -12.498], [2.006, 4.018, -11.43], [6.018, 4.018, -11.431], [6.017, 0.006, -11.43], [2.008, 0.006, -11.43], [2.008, 2.011, -9.889], [6.02, 2.011, -9.889], [2.008, 6.024, -9.889], [6.02, 6.024, -9.889], [4.014, 2.008, -8.321], [4.014, 6.02, -8.321], [0.002, 2.008, -8.322], [0.002, 6.02, -8.322], [0.002, 0.002, -7.011], [4.013, 4.014, -7.011], [4.013, 8.025, -7.011], [0.002, 4.014, -7.011], [6.019, 0.001, -5.7], [6.019, 4.013, -5.7], [2.007, 0.001, -5.7], [2.007, 4.013, -5.7], [6.018, 6.018, -4.14], [6.018, 2.006, -4.14], [2.006, 6.018, -4.14], [2.006, 2.006, -4.14], [0.0, 6.018, -2.588], [0.0, 2.006, -2.588], [4.012, 6.018, -2.588], [4.012, 2.006, -2.588], [0.0, 0.0, -1.294], [8.024, 4.012, -1.294], [4.012, 8.024, -1.294], [4.012, 4.012, -1.294], [6.018, 0.0, 0.0], [6.018, 4.012, 0.0], [2.006, 0.0, 0.0], [2.006, 4.012, 0.0], [6.018, 6.018, 1.552], [6.018, 2.006, 1.552], [2.006, 6.018, 1.552], [2.006, 2.006, 1.552], [0.0, 6.018, 3.104], [0.0, 2.006, 3.104], [4.012, 6.018, 3.104], [4.012, 2.006, 3.104], [0.0, 0.0, 4.398], [8.024, 4.012, 4.398], [4.012, 8.024, 4.398], [4.012, 4.012, 4.398], [6.019, -0.004, 5.699], [6.018, 4.008, 5.709], [2.004, -0.004, 5.699], [2.005, 4.008, 5.709], [1.999, 6.018, 7.257], [6.02, 6.018, 7.257], [1.999, 1.995, 7.257], [6.02, 1.995, 7.257], [4.009, 6.035, 8.809], [4.01, 1.968, 8.809], [-0.002, 1.976, 8.826], [8.021, 6.028, 8.826], [4.009, 4.001, 10.041], [8.02, 4.001, 10.085], [8.021, 8.013, 10.184], [4.009, 8.013, 10.18], [6.028, 3.994, 11.429], [1.989, 3.995, 11.429], [2.007, 8.007, 11.47], [6.01, 8.007, 11.47], [4.007, 3.994, 12.551], [5.971, 5.937, 12.589], [5.97, 2.052, 12.589], [2.043, 5.937, 12.589], [2.043, 2.053, 12.589], [8.019, 2.008, 13.769], [8.019, 5.979, 13.769], [4.007, 6.025, 13.802], [4.007, 1.961, 13.802], [1.976, 8.007, 13.81], [6.043, 8.006, 13.81], [6.088, 3.995, 13.871], [1.928, 3.995, 13.871], [8.021, 8.006, 15.032], [4.009, 8.005, 15.043], [4.008, 3.993, 15.086], [8.019, 3.994, 15.124], [5.981, 3.991, 16.35], [6.023, 8.004, 16.32], [2.032, 3.991, 16.35], [1.994, 8.004, 16.32], [4.013, 5.993, 16.311], [4.013, 1.993, 16.311], [8.025, 6.029, 16.296], [8.025, 1.958, 16.296], [2.012, 1.978, 17.577], [2.011, 6.005, 17.576], [6.013, 1.978, 17.577], [6.014, 6.005, 17.576], [4.011, 1.988, 18.83], [4.011, 5.995, 18.83], [8.023, 1.986, 18.821], [8.023, 5.997, 18.821], [2.017, 3.991, 18.829], [2.009, 8.003, 18.821], [6.017, 3.992, 18.829], [6.025, 8.003, 18.821], [8.029, 8.003, 20.078], [8.028, 3.991, 20.071], [4.017, 8.003, 20.078], [4.017, 3.992, 20.083], [2.009, 8.006, 21.319], [2.007, 3.994, 21.32], [6.023, 8.006, 21.319], [6.023, 3.994, 21.32], [8.03, 1.984, 21.348], [8.03, 5.998, 21.348], [4.018, 1.986, 21.354], [4.018, 5.996, 21.354]]}}, {"contact_face": "(100)", "contact_strains_percent": [-4.5, -4.5], "area_angstrom2": 64.4, "formula": "Al17Co25In16P38Si40", "electron_barrier_eV": 1.17, "hole_barrier_eV": 1.06, "interface_energy_J_per_m2": 1.57, "k_mesh": [4, 4, 1], "largest_force_eV_per_angstrom": 0.11, "relaxation_settled": true, "thickest_mixed_layer_angstrom": 0.0, "contact_atoms": 65, "contact_atoms_over_3.6_angstrom_from_the_semiconductors": 35, "structure_from_the_learned_potential": {"lattice_angstrom": [[8.024, 0.0, 0.0], [0.0, 8.024, 0.0], [3.244, 0.964, 36.557]], "species": ["Co", "Co", "Co", "Co", "Co", "Si", "Si", "Si", "Si", "Si", "Si", "Si", "Si", "Si", "Si", "Co", "Co", "Co", "Co", "Co", "P", "P", "P", "P", "P", "In", "In", "In", "In", "P", "P", "P", "P", "Al", "Al", "Al", "Al", "P", "P", "P", "P", "In", "In", "In", "In", "P", "P", "P", "P", "Al", "Al", "Al", "Al", "P", "P", "P", "P", "In", "In", "In", "In", "P", "P", "P", "P", "Al", "Al", "Al", "Al", "P", "P", "P", "P", "In", "In", "In", "In", "P", "P", "P", "P", "Al", "Al", "Al", "Al", "Al", "P", "P", "P", "P", "P", "Co", "Co", "Co", "Co", "Co", "Si", "Si", "Si", "Si", "Si", "Si", "Si", "Si", "Si", "Si", "Co", "Co", "Co", "Co", "Co", "Si", "Si", "Si", "Si", "Si", "Si", "Si", "Si", "Si", "Si", "Co", "Co", "Co", "Co", "Co", "Si", "Si", "Si", "Si", "Si", "Si", "Si", "Si", "Si", "Si"], "cartesian_positions_angstrom": [[2.424, 4.532, -15.523], [7.122, 3.019, -15.435], [4.011, 1.275, -15.44], [0.85, 7.734, -15.415], [5.766, 6.071, -15.357], [3.191, 2.915, -14.156], [0.817, 3.712, -14.184], [4.028, 5.343, -14.135], [1.666, 6.087, -14.062], [8.038, 1.379, -14.08], [4.881, 7.726, -14.04], [2.426, 0.513, -13.98], [7.348, 6.896, -13.971], [5.568, 2.154, -13.969], [6.409, 4.502, -13.822], [6.485, 0.519, -12.679], [4.508, 3.853, -12.586], [1.655, 2.242, -12.616], [3.284, 6.911, -12.609], [0.213, 5.093, -12.534], [7.872, 7.183, -11.65], [2.37, 4.228, -11.603], [1.833, 0.159, -11.542], [6.41, 4.196, -11.415], [4.962, 7.7, -11.436], [5.973, 1.937, -10.19], [1.971, 2.212, -9.841], [2.077, 6.065, -9.762], [6.004, 6.045, -9.72], [4.061, 2.041, -8.393], [7.919, 1.985, -8.389], [0.034, 6.013, -8.214], [4.022, 6.021, -8.15], [7.996, 3.964, -7.011], [0.02, 0.033, -7.001], [4.029, 0.067, -7.0], [4.006, 3.974, -6.974], [6.035, 0.015, -5.701], [6.012, 4.003, -5.689], [2.023, 0.022, -5.7], [1.984, 3.985, -5.703], [6.018, 6.018, -4.14], [6.018, 2.006, -4.14], [2.006, 6.018, -4.14], [2.006, 2.006, -4.14], [0.0, 6.018, -2.588], [0.0, 2.006, -2.588], [4.012, 6.018, -2.588], [4.012, 2.006, -2.588], [0.0, 0.0, -1.294], [8.024, 4.012, -1.294], [4.012, 8.024, -1.294], [4.012, 4.012, -1.294], [6.018, 0.0, 0.0], [6.018, 4.012, 0.0], [2.006, 0.0, 0.0], [2.006, 4.012, 0.0], [6.018, 6.018, 1.552], [6.018, 2.006, 1.552], [2.006, 6.018, 1.552], [2.006, 2.006, 1.552], [0.0, 6.018, 3.104], [0.0, 2.006, 3.104], [4.012, 6.018, 3.104], [4.012, 2.006, 3.104], [0.0, 0.0, 4.398], [8.024, 4.012, 4.398], [4.012, 8.024, 4.398], [4.012, 4.012, 4.398], [6.037, -0.012, 5.707], [6.038, 4.006, 5.702], [1.992, -0.006, 5.686], [1.982, 4.015, 5.685], [1.973, 2.005, 7.23], [1.981, 6.02, 7.247], [6.068, 2.001, 7.264], [6.044, 6.008, 7.278], [4.001, 1.937, 8.682], [3.995, 5.947, 8.73], [0.021, 6.096, 8.88], [0.029, 1.999, 8.898], [4.055, 3.894, 10.004], [0.148, 4.059, 9.998], [4.041, 7.978, 10.048], [7.918, 1.306, 11.214], [0.154, 6.588, 11.294], [2.152, 7.989, 11.455], [6.083, 4.375, 11.461], [5.485, 1.366, 11.499], [2.342, 4.037, 11.635], [5.246, 6.484, 11.637], [0.182, 4.357, 12.413], [1.781, 1.93, 12.594], [4.572, 3.097, 12.568], [3.197, 6.165, 12.614], [6.594, 7.849, 12.66], [2.487, 7.962, 13.863], [6.414, 3.849, 13.878], [5.618, 1.454, 13.953], [0.097, 0.762, 14.02], [7.372, 6.243, 14.0], [4.89, 7.021, 14.012], [1.658, 5.463, 14.073], [4.023, 4.684, 14.153], [3.247, 2.324, 14.24], [0.824, 3.117, 14.242], [4.069, 0.62, 15.387], [5.745, 5.415, 15.369], [0.955, 7.156, 15.366], [7.153, 2.319, 15.421], [2.422, 3.93, 15.566], [5.649, 1.456, 16.914], [2.485, 7.914, 16.9], [7.323, 6.307, 16.741], [4.092, 4.694, 16.874], [0.801, 3.102, 16.906], [1.665, 5.55, 16.912], [6.437, 3.881, 16.945], [3.244, 2.261, 16.86], [0.062, 0.697, 16.774], [4.927, 7.066, 16.825], [6.561, 7.864, 18.251], [3.326, 6.322, 18.255], [0.013, 4.751, 18.268], [4.8, 3.051, 18.309], [1.628, 1.48, 18.288], [3.222, 2.3, 19.782], [0.092, 0.645, 19.761], [4.907, 7.115, 19.662], [1.674, 5.518, 19.586], [6.452, 3.87, 19.666], [7.323, 6.306, 19.759], [4.031, 4.696, 19.692], [0.816, 3.103, 19.677], [5.683, 1.454, 19.65], [2.502, 7.906, 19.672]]}, "structure_relaxed_in_r2scan": {"lattice_angstrom": [[8.024, 0.0, 0.0], [0.0, 8.024, 0.0], [3.23, 0.958, 36.501]], "species": ["Co", "Co", "Co", "Co", "Co", "Si", "Si", "Si", "Si", "Si", "Si", "Si", "Si", "Si", "Si", "Co", "Co", "Co", "Co", "Co", "P", "P", "P", "P", "P", "In", "In", "In", "In", "P", "P", "P", "P", "Al", "Al", "Al", "Al", "P", "P", "P", "P", "In", "In", "In", "In", "P", "P", "P", "P", "Al", "Al", "Al", "Al", "P", "P", "P", "P", "In", "In", "In", "In", "P", "P", "P", "P", "Al", "Al", "Al", "Al", "P", "P", "P", "P", "In", "In", "In", "In", "P", "P", "P", "P", "Al", "Al", "Al", "Al", "Al", "P", "P", "P", "P", "P", "Co", "Co", "Co", "Co", "Co", "Si", "Si", "Si", "Si", "Si", "Si", "Si", "Si", "Si", "Si", "Co", "Co", "Co", "Co", "Co", "Si", "Si", "Si", "Si", "Si", "Si", "Si", "Si", "Si", "Si", "Co", "Co", "Co", "Co", "Co", "Si", "Si", "Si", "Si", "Si", "Si", "Si", "Si", "Si", "Si"], "cartesian_positions_angstrom": [[2.438, 4.536, -15.491], [7.152, 3.025, -15.401], [4.034, 1.298, -15.399], [0.838, 7.759, -15.376], [5.735, 6.082, -15.316], [3.203, 2.922, -14.122], [0.832, 3.728, -14.165], [4.017, 5.348, -14.102], [1.648, 6.103, -14.066], [8.042, 1.4, -14.047], [4.858, 7.738, -14.012], [2.44, 0.515, -13.986], [7.322, 6.924, -13.974], [5.575, 2.181, -13.937], [6.42, 4.515, -13.801], [6.458, 0.545, -12.643], [4.504, 3.873, -12.538], [1.662, 2.25, -12.596], [3.264, 6.898, -12.557], [0.247, 5.09, -12.474], [7.863, 7.202, -11.627], [2.384, 4.23, -11.632], [1.788, 0.185, -11.561], [6.442, 4.171, -11.411], [4.97, 7.65, -11.419], [6.011, 1.894, -10.227], [2.001, 2.21, -9.848], [2.039, 6.035, -9.79], [5.987, 5.998, -9.712], [4.091, 2.021, -8.421], [7.939, 2.002, -8.412], [0.023, 6.015, -8.225], [3.989, 6.003, -8.178], [7.994, 3.967, -7.007], [0.026, 0.04, -7.011], [4.026, 0.052, -7.011], [3.997, 3.956, -6.985], [6.035, 0.014, -5.706], [6.004, 4.004, -5.69], [2.024, 0.02, -5.7], [1.982, 3.984, -5.7], [6.018, 6.018, -4.14], [6.018, 2.006, -4.14], [2.006, 6.018, -4.14], [2.006, 2.006, -4.14], [0.0, 6.018, -2.588], [0.0, 2.006, -2.588], [4.012, 6.018, -2.588], [4.012, 2.006, -2.588], [0.0, 0.0, -1.294], [8.024, 4.012, -1.294], [4.012, 8.024, -1.294], [4.012, 4.012, -1.294], [6.018, 0.0, 0.0], [6.018, 4.012, 0.0], [2.006, 0.0, 0.0], [2.006, 4.012, 0.0], [6.018, 6.018, 1.552], [6.018, 2.006, 1.552], [2.006, 6.018, 1.552], [2.006, 2.006, 1.552], [0.0, 6.018, 3.104], [0.0, 2.006, 3.104], [4.012, 6.018, 3.104], [4.012, 2.006, 3.104], [0.0, 0.0, 4.398], [8.024, 4.012, 4.398], [4.012, 8.024, 4.398], [4.012, 4.012, 4.398], [6.037, -0.011, 5.711], [6.04, 4.013, 5.712], [1.996, -0.003, 5.695], [1.984, 4.023, 5.693], [1.96, 2.011, 7.232], [2.002, 6.022, 7.26], [6.07, 2.002, 7.263], [6.076, 6.012, 7.288], [3.996, 1.964, 8.68], [4.027, 5.975, 8.756], [0.048, 6.095, 8.908], [0.016, 1.973, 8.906], [4.06, 3.909, 10.009], [0.132, 4.04, 9.995], [4.033, 8.009, 10.058], [7.934, 1.274, 11.224], [0.214, 6.554, 11.35], [2.146, 8.022, 11.466], [6.104, 4.379, 11.485], [5.477, 1.37, 11.477], [2.288, 3.875, 11.592], [5.244, 6.463, 11.674], [0.217, 4.373, 12.442], [1.786, 1.911, 12.613], [4.506, 3.103, 12.51], [3.127, 6.188, 12.595], [6.59, 7.848, 12.648], [2.454, 7.955, 13.923], [6.398, 3.86, 13.909], [5.632, 1.467, 13.951], [0.09, 0.755, 14.016], [7.363, 6.236, 14.006], [4.849, 7.038, 14.015], [1.646, 5.464, 14.125], [4.0, 4.691, 14.143], [3.252, 2.326, 14.25], [0.838, 3.111, 14.249], [4.082, 0.632, 15.381], [5.714, 5.454, 15.357], [0.902, 7.147, 15.392], [7.17, 2.311, 15.409], [2.433, 3.918, 15.567], [5.645, 1.465, 16.89], [2.476, 7.922, 16.864], [7.286, 6.31, 16.784], [4.087, 4.706, 16.874], [0.8, 3.089, 16.895], [1.648, 5.549, 16.887], [6.439, 3.89, 16.894], [3.25, 2.262, 16.883], [0.047, 0.699, 16.79], [4.902, 7.081, 16.849], [6.528, 7.889, 18.255], [3.285, 6.328, 18.257], [0.018, 4.726, 18.24], [4.828, 3.07, 18.293], [1.626, 1.481, 18.276], [3.227, 2.307, 19.729], [0.075, 0.651, 19.731], [4.883, 7.126, 19.656], [1.646, 5.517, 19.579], [6.463, 3.875, 19.646], [7.303, 6.306, 19.7], [4.027, 4.701, 19.655], [0.818, 3.1, 19.662], [5.673, 1.466, 19.661], [2.467, 7.912, 19.674]]}}], "notes_on_the_results": {"notes": ["in cells 3 and 4 the two interfaces together are rich in the semiconductor's anions, as the search could choose among a face's endings and add atoms; a real contact with fewer to draw on could have another barrier", "the search could add or remove atoms at the chemical potentials given, as if from a reservoir, and the interface energy includes what that gained; had the two crystals been their only source, with pure elements left over or the alloy's proportions shifted, the same cells would give 1.73 J/m², or less if those elements reacted in turn", "along (001) this ordered alloy is a stack of pure planes, and the search tried only three of each face's four endings, so which parent compound's layer meets the contact, and a surplus of up to a plane, may come from that limit or from only a slight preference"]}, "run_times": ["structure search with the learned potential PET-MAD, 5 runs (133 to 211 atoms): 650 to 1,334 s each on 16 vCPUs (AMD EPYC).", "r²SCAN relaxation in our DFT code, 4 runs (133 to 211 atoms): 85 to 235 s each on 16 vCPUs (AMD EPYC).", "r²SCAN single point in our DFT code (137 atoms): 370 s on 16 vCPUs (AMD EPYC).", "r²SCAN single point in our DFT code (211 atoms): 298 s on 60 vCPUs (AMD EPYC).", "r²SCAN single point in our DFT code, 2 runs (133 to 136 atoms): 126 to 160 s each on 16 vCPUs (AMD EPYC)."]}